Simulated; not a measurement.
{"material": "amorphous C₆₁Si₃₉ at 2.772 g/cm³", "family": "covalent amorphous films", "design": {"base": "Si", "second": "C", "second_percent": 61, "third": null, "third_percent": 0, "fourth": null, "fourth_percent": 0, "packing": 103}, "nominal_atomic_percent": {"C": 61.0, "Si": 39.0}, "method": "One cell of this glass, which learned potentials quenched from the melt and DFT then relaxed. One cell's values scatter about the glass's. Springs hindered gas molecules from forming while it was hot, and where there is Si they also hinder any O from bonding to C or H. The density is an input. So fast a quench leaves far more dangling bonds than a real film has, and the composition may really crystallise or unmix. VASP then calculated the cells in r²SCAN+rVV10 at one k-point, without spin. A cell counts as relaxed if no force is over 0.15 eV/Å. A learned potential proposes how the ions follow a strain or a field, and directions in which it slides are pinned. That can leave one cell's modulus a fifth too high. The moduli are Voigt's averages, an upper bound. Neighbours are counted within 0.4 Å of the sum of their covalent radii but not across four-membered rings, and their means are over the atoms other than hydrogen. The mean bond length averages each kind of bond's median, and leaves out bonds to hydrogen. The formation energy is from the elements' crystals and molecules, whose runs had their own cutoff and k-meshes, with no correction. The electrons' responses are plain r²SCAN's. The spectrum is of independent electrons on a finer mesh, with the empty bands raised by HSE06's shift. The index is at 633 nm, from ε∞ in a finite field, with that spectrum's dispersion. A defect's absorption can pull a cell's index below √ε∞.", "check_against_measurements": {"summary": "Against measurements on deposited films, at their measured densities, this method's mean error, and its root-mean-square error in a change, were: Young's modulus 15% high and 31% (9 cases, and 4 with no value); index 31% high and 76% (10 cases, and 7 with no value); dielectric constant κ 4% low and 23% (13 cases, and 1 with no value). Over amorphous materials of all sorts, they were 1% high and 2% for 50 bond lengths, and 1% high and 13% for 53 coordination numbers. The index did no better than predicting no change. No formation energy or thermal conductivity was compared.", "properties": {"Young's modulus": {"bar": "missed, with an error in a change of 31%, against a bar of 22% and 143% for predicting no change", "least_change_taken_as_resolved": "37%"}, "dielectric constant κ": {"bar": "missed, with an error in a change of 23%, against a bar of 15% and 40% for predicting no change", "least_change_taken_as_resolved": "27%"}, "mean bond length": {"bar": "missed, with an error in a change of 2.7% among films, against a bar of 2% and 22% for predicting no change", "least_change_taken_as_resolved": "4%"}, "mean coordination number": {"bar": "missed, with an error in a change of 13% (15% among films), against a bar of 10% and 69% for predicting no change", "least_change_taken_as_resolved": "17%"}}, "failed": {"refractive index": "an error in a change of 76%, against a bar of 3.5% and 18% for predicting no change"}}, "atoms_in_the_cell": {"C": 61, "Si": 39}, "density_g_per_cm3": 2.772, "youngs_modulus_gpa": 301.64, "mean_coordination": 3.8, "mean_bond_length_angstrom": 1.835, "formation_energy_ev_per_atom": 0.351, "pressure_gpa": -4.843, "bulk_modulus_gpa": 164.956, "shear_modulus_gpa": 126.184, "hse06_gap_between_levels_at_gamma_ev": 0.289, "failures": ["It gave no response to a field. Its gap in r²SCAN is under 0.25 eV, which is too narrow for a finite field."], "structure_from_the_learned_potential": {"cubic_cell_side_angstrom": 10.307, "positions_angstrom": {"C": [[4.956, 3.078, 6.045], [0.244, 9.312, 0.026], [1.598, 6.804, 9.505], [10.293, 7.324, 4.755], [4.923, 8.218, 3.624], [0.782, 7.299, 2.309], [3.262, 5.533, 2.985], [1.487, 0.233, 8.348], [2.965, 0.367, 1.462], [1.359, 2.758, 8.534], [9.778, 5.719, 9.026], [2.021, 1.497, 9.018], [7.383, 2.412, 2.835], [3.79, 7.823, 0.941], [9.035, 5.263, 7.943], [3.345, 8.374, 3.76], [6.182, 4.936, 3.871], [1.51, 9.406, 9.4], [0.026, 0.184, 7.792], [1.625, 3.197, 1.255], [1.075, 6.37, 6.782], [7.014, 8.626, 8.846], [8.204, 9.858, 5.838], [6.643, 4.614, 0.489], [9.604, 1.134, 8.568], [7.505, 0.051, 4.549], [4.841, 2.901, 8.631], [3.423, 4.851, 10.298], [1.208, 0.16, 3.931], [9.973, 8.908, 7.672], [9.215, 6.543, 10.051], [7.147, 3.607, 7.03], [4.346, 9.924, 9.15], [8.508, 0.571, 9.365], [10.291, 0.326, 0.872], [4.978, 6.954, 8.392], [2.722, 8.449, 6.968], [9.349, 2.422, 5.569], [10.112, 7.477, 3.338], [8.35, 10.052, 3.221], [6.635, 5.076, 6.535], [3.941, 0.75, 6.639], [6.446, 3.061, 5.767], [1.446, 5.304, 7.534], [4.713, 3.032, 1.644], [1.049, 0.129, 5.286], [5.933, 0.019, 1.32], [0.98, 5.511, 9.011], [4.309, 3.66, 7.302], [4.359, 0.842, 3.827], [7.411, 3.57, 10.079], [5.182, 9.958, 6.461], [8.854, 0.987, 0.494], [10.008, 2.534, 8.68], [7.162, 7.605, 1.605], [6.559, 7.152, 8.792], [2.158, 3.29, 5.21], [7.133, 0.919, 8.74], [1.148, 6.557, 5.322], [6.44, 4.481, 5.148], [3.938, 6.079, 5.538]], "Si": [[3.532, 6.615, 9.836], [8.425, 8.22, 2.687], [0.363, 7.448, 0.526], [0.397, 3.095, 4.498], [3.787, 2.012, 5.17], [6.064, 10.036, 9.774], [1.278, 7.948, 8.062], [6.92, 9.979, 7.313], [2.859, 10.116, 3.24], [10.111, 0.516, 2.778], [9.022, 3.544, 7.226], [2.3, 10.17, 6.657], [4.844, 5.546, 7.059], [3.13, 9.396, 0.12], [4.387, 8.672, 7.715], [10.302, 3.057, 2.228], [2.247, 3.686, 7.103], [7.542, 0.836, 1.894], [3.211, 4.153, 1.739], [9.764, 0.642, 6.066], [7.71, 6.379, 7.33], [2.829, 7.572, 5.404], [9.023, 2.868, 0.22], [4.595, 1.219, 1.973], [4.903, 6.246, 3.942], [1.759, 4.075, 9.889], [2.525, 5.145, 4.663], [6.681, 2.716, 8.603], [2.648, 7.223, 2.418], [4.942, 3.862, 10.268], [9.092, 8.136, 6.149], [6.343, 3.814, 2.354], [3.867, 1.295, 8.474], [7.578, 2.032, 4.584], [5.513, 8.45, 1.82], [5.566, 9.836, 4.592], [1.668, 1.379, 0.629], [8.901, 8.963, 9.216], [7.377, 6.417, 0.176]]}}, "structure_relaxed_by_dft": {"cubic_cell_side_angstrom": 10.307, "positions_angstrom": {"C": [[4.933, 3.048, 6.039], [0.232, 9.335, 0.04], [1.591, 6.795, 9.502], [10.269, 7.322, 4.726], [4.94, 8.211, 3.637], [0.823, 7.306, 2.303], [3.29, 5.527, 2.979], [1.529, 0.248, 8.337], [2.961, 0.379, 1.468], [1.366, 2.759, 8.529], [9.77, 5.667, 9.099], [2.043, 1.503, 9.025], [7.435, 2.406, 2.815], [3.807, 7.829, 0.948], [8.936, 5.15, 8.084], [3.351, 8.371, 3.765], [6.172, 4.923, 3.849], [1.513, 9.405, 9.414], [0.078, 0.192, 7.854], [1.627, 3.215, 1.261], [1.038, 6.381, 6.777], [7.041, 8.625, 8.879], [8.18, 9.835, 5.846], [6.662, 4.586, 0.446], [9.64, 1.148, 8.568], [7.489, 0.051, 4.551], [4.835, 2.914, 8.621], [3.416, 4.866, 10.291], [1.209, 0.173, 3.96], [9.978, 8.948, 7.671], [9.242, 6.478, 10.126], [7.131, 3.577, 6.998], [4.349, 9.914, 9.148], [8.494, 0.61, 9.33], [10.273, 0.364, 0.888], [4.985, 6.95, 8.401], [2.728, 8.443, 6.962], [9.328, 2.405, 5.571], [10.132, 7.509, 3.321], [8.342, 10.042, 3.244], [6.648, 5.068, 6.516], [4.003, 0.761, 6.636], [6.42, 3.038, 5.759], [1.395, 5.289, 7.501], [4.734, 3.025, 1.628], [1.045, 0.127, 5.32], [5.925, 0.019, 1.323], [0.957, 5.497, 9.0], [4.279, 3.662, 7.294], [4.367, 0.831, 3.816], [7.497, 3.673, 9.958], [5.183, 9.948, 6.462], [8.84, 1.027, 0.481], [10.069, 2.541, 8.704], [7.165, 7.602, 1.628], [6.583, 7.139, 8.819], [2.155, 3.242, 5.162], [7.111, 0.939, 8.739], [1.16, 6.554, 5.297], [6.452, 4.493, 5.128], [3.923, 6.054, 5.533]], "Si": [[3.524, 6.633, 9.833], [8.439, 8.219, 2.713], [0.38, 7.466, 0.527], [0.42, 2.863, 4.425], [3.767, 1.997, 5.129], [6.062, 10.034, 9.781], [1.27, 7.96, 8.07], [6.913, 9.968, 7.323], [2.864, 10.112, 3.247], [10.091, 0.486, 2.813], [9.017, 3.513, 7.205], [2.331, 10.171, 6.662], [4.838, 5.547, 7.051], [3.126, 9.399, 0.128], [4.389, 8.662, 7.71], [10.295, 3.235, 2.185], [2.222, 3.667, 7.076], [7.538, 0.809, 1.893], [3.226, 4.158, 1.733], [9.732, 0.608, 6.087], [7.72, 6.374, 7.369], [2.814, 7.556, 5.403], [9.099, 2.896, 0.164], [4.589, 1.211, 1.965], [4.894, 6.252, 3.945], [1.774, 4.084, 9.88], [2.493, 5.14, 4.644], [6.661, 2.718, 8.559], [2.674, 7.219, 2.42], [4.923, 3.872, 10.245], [9.097, 8.113, 6.156], [6.355, 3.779, 2.331], [3.873, 1.292, 8.477], [7.569, 2.015, 4.583], [5.514, 8.456, 1.827], [5.568, 9.824, 4.593], [1.654, 1.379, 0.632], [8.904, 9.049, 9.201], [7.4, 6.431, 0.196]]}}, "run_times": ["melt and quenches on learned NEPs in LAMMPS, and an anneal on PET-MAD-S 1.6, 6 runs (100 atoms): 4,578 to 7,301 s each on 4 vCPUs (AMD EPYC).", "r²SCAN+rVV10 relaxation in VASP, 6 runs (100 atoms): 265 to 920 s each on 16 vCPUs (AMD EPYC, Intel Xeon).", "r²SCAN response to a field in VASP, with no result, 3 runs: 33 to 75 s each on 16 vCPUs (AMD EPYC, Intel Xeon).", "r²SCAN+rVV10 elastic constants in VASP, 6 runs (100 atoms): 592 to 1,261 s each on 16 vCPUs (AMD EPYC).", "HSE06 levels in VASP, 4 runs (100 atoms): 84 to 386 s each on 16 vCPUs (AMD EPYC, Intel Xeon).", "r²SCAN optical spectrum in VASP, 4 runs (100 atoms): 282 to 481 s each on 16 vCPUs (AMD EPYC, Intel Xeon).", "r²SCAN response to a field in VASP (100 atoms): 1,684 s on 16 vCPUs (AMD EPYC).", "r²SCAN+rVV10 force constants in VASP (100 atoms): 857 s on 16 vCPUs (AMD EPYC)."]}